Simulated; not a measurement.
{"fragment": "SiH3SiH2", "formula": "Si2H5", "covered_by": "acac*, 3 in the cell, or 1.6 a nm²", "abbreviations": {"acac": "acetylacetonate, C5H7O2"}, "face": "Ir(211)", "about": "Part of a network of reactions for the thermal atomic layer deposition of Ir on itself. The slab was cut from the crystal at rev-vdW-DF2's lattice (a = 3.859 Å), and is 8.5 Å thick, with its lowest 50% of atoms held. It has (111) terraces three atoms wide, between (100) steps. In rev-vdW-DF2's tests of this slab with Cl, CO and an adatom, a finer k-mesh than the energies' moved an energy of adsorption by up to 0.008 eV (0.4%), a wider cell (where the site was the same) by 0.009 eV (0.5%), and more held layers by 0.02 eV (1.2%), where the percentages are of those energies' mean size.", "method": "Plane-wave PAW DFT in our DFT code. rev-vdW-DF2 made the structures and vibrations, from starts that learned potentials proposed, and r²SCAN+rVV10, optB88-vdW and RPBE are single points on those structures. optB88-vdW is close kin to rev-vdW-DF2, so their agreement shows little. RPBE has no dispersion, so it binds large fragments too weakly, to the slab and to each other. A star marks what is adsorbed. Energies are electronic, with no zero-point energy unless they say so. PET-MAD ran with D3 dispersion. The slab is Ir120, with its lowest 60 atoms held, in a cell of 1.82 nm² by 27.5 Å, with a dipole correction. Its k-mesh is 2×2 shifted for structures and 2×2 shifted for energies, which are extrapolated from a Gaussian smearing of 0.2 eV. Each energy had a search for lower electronic states. rev-vdW-DF2's also tested for a magnet, and the other methods have spin only where it found one. In a bond or a structure the slab's atoms are marked (s) and the layer's (l), and z is from the slab's highest atom under the layer alone. Atoms count as bonded within 1.22 times the sum of their covalent radii plus 0.1 Å, and hollows of different stacking aren't told apart. The layer's copies are spectators, and whatever the equation names is added to them. Every structure has that same count, which stay whole on the slab but are arranged anew, and its energy is taken against the layer alone, as its own search arranged it, which needn't be the lowest way. What is added can squeeze the spectators into the rest of a small cell, which can cost more than on a wide face at this coverage. Only a metal atom that is added, bare or in a complex, may bond to spectators, and not if one of its ligands is their like. Any other bond to one counts as another species, and so as another step. Whether such a layer would form, or last at a process's temperature, isn't tested here.", "the_layer_alone_in_rev-vdW-DF2": {"copies_by_their_bonds": {"C to 1 Ir (×2); O to 1 Ir (×2)": 2, "C to 1 Ir (×3); O to 1 Ir (×2)": 1}}, "known_errors": ["Against 9 binding energies of H, O and small molecules on Ru, Rh and Ir, derived from measurements, the mean absolute error was 0.33 eV (29% of the mean size) in rev-vdW-DF2, 0.49 (43%) in r²SCAN+rVV10, 0.33 (29%) in optB88-vdW and 0.29 (25%) in RPBE. In rev-vdW-DF2, all of them were too strong. RPBE's error is mostly that of NH₃ and two alkanes, which it binds too weakly or not at all. In rev-vdW-DF2, 7 differences between them of over 0.2 eV (0.61 on average) were 25% off, and 100% had the right sign. So rev-vdW-DF2 missed our pass mark (0.2 eV and 25%, with differences under 50% off and 85% right in sign). Trends between faces are barely tested. No measured case had a halogen, a precursor or a large ligand, or was on Mo or a compound.", "That check is of clean faces. Among spectators only two values were checked, water's binding among O on Ru and CO's barrier to burning among O on Rh (with 0.44 of a layer, against the measured 0.5), and the mean absolute error was 0.18 eV (20% of the mean size) in rev-vdW-DF2, 0.33 (37%) in r²SCAN+rVV10, 0.18 (21%) in optB88-vdW and 0.27 (30%) in RPBE. These are too few for a pass.", "A lower arrangement may exist. A fragment that is no step's reactant has seldom had such a start.", "Of 161 random states and tops on covered faces, a search twice as long from another seed found one lower by over 0.1 eV for 29 (18%), by 1.12 eV at most, and only a higher one for 25. It found one for 1 of the 2 that had none.", "In 14 random cases with no spin in the narrower cells, VASP's r²SCAN+rVV10 gave the saddles' heights over their two ends within 0.008 eV of this program's on average (1.0% of their mean size), and 0.04 eV at worst."], "search": "The learned potential PET-MAD relaxed 56 starts, and then 48 changes to the lowest. Some were set aside, as it broke up (49 starts); a spectator broke up (3 starts); it bonded to a spectator (2 starts). Another learned potential relaxed the lowest again. DFT relaxed 3 of the proposed structures.", "outcome": "No minimum was found in which it and the layer both stay whole, with no bond between them that would count as another species. In rev-vdW-DF2 the lowest of the starts that broke gave SiH3SiH* + H*.", "run_times": ["a search for a fragment's layers with the learned potential PET-MAD (260 atoms): 10,130 s on 16 vCPUs (AMD EPYC).", "anneals by molecular dynamics, and relaxations with a learned potential, and not DFT (162 atoms): 131 s on one shared H100.", "relaxations with a learned potential, and not DFT, 2 runs (162 to 169 atoms): 1 to 2 s each on one shared H100.", "rev-vdW-DF2 relaxation of a slab in our DFT code, 7 runs (162 to 169 atoms): 926 to 5,541 s each on 16 vCPUs (AMD EPYC, Intel Xeon).", "rev-vdW-DF2 single point on a slab in our DFT code, with a search for lower electronic states, 3 runs (162 atoms): 196 to 1,807 s each on 16 vCPUs (AMD EPYC, Intel Xeon).", "a search for a fragment's poses with the learned potential PET-MAD (127 atoms): 253 s on 16 vCPUs (AMD EPYC).", "a search for a fragment's poses among spectators with the learned potential PET-MAD (169 atoms): 1,427 s on 16 vCPUs (Intel Xeon).", "r²SCAN+rVV10 single point on a slab in our DFT code, with a search for lower electronic states (162 atoms): 373 s on 16 vCPUs (AMD EPYC).", "optB88-vdW single point on a slab in our DFT code, with a search for lower electronic states (162 atoms): 160 s on 16 vCPUs (AMD EPYC).", "RPBE single point on a slab in our DFT code, with a search for lower electronic states (162 atoms): 88 s on 16 vCPUs (AMD EPYC)."]}